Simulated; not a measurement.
{"formula": "Sr2InBi5", "space_group": "I4/mmm", "property": "plasma frequency and Fermi velocity", "method": {"name": "r²SCAN+rVV10", "program": "The DFT code and BoltzTraP2 26.3.1", "known_error": "In our tests on 28 metals, its plasma frequencies missed the measured ones by 13% in the median and were mostly too high, most of all in the magnets Fe and FeSn, at 1.7 and 2.6 times the measured."}, "notes": ["BoltzTraP2 interpolated the bands from 2471 irreducible k-points. The sums over the Fermi surface are at 300 K, without spin–orbit coupling. The plasma frequency is Drude's, unscreened. All electrons are taken to have one mean free path λ, which isn't calculated. Correlations that make electrons heavier are left out."], "values": {"plasma_frequency_eV": 5.83, "rms_fermi_velocity_1e5_m_per_s": 8.8, "resistivity_times_mean_free_path_1e-16_ohm_m2": 13.6, "lowest_plasma_frequency_eV": 5.49, "highest_plasma_frequency_eV": 5.99, "resistivity_times_mean_free_path_along_best_axis_1e-16_ohm_m2": 13.3, "resistivity_times_mean_free_path_along_worst_axis_1e-16_ohm_m2": 14.3}, "structure": {"cell": {"a": 7.166, "c": 9.699}, "sites": [["Sr", "4c", 0, 0.5, 0], ["In", "2a", 0, 0, 0], ["Bi", "2b", 0, 0, 0.5], ["Bi", "8f", 0.25, 0.25, 0.25]], "relaxed_in": "r²SCAN+rVV10", "starting_structure": "a calculated one from the Alexandria database"}, "ground_state": {"method": "r²SCAN+rVV10", "program": "dft", "energy_above_hull_meV_per_atom": 57, "magnetic_order": "none"}, "notes_on_the_results": {"notes": ["The plasma frequency is 5.99 eV in the ab plane and 5.49 along c, with a root mean square of 5.83. On their own k-mesh, these sums have 0.52 states per eV and atom at the Fermi level.", "The resistivity times λ is 13.3 × 10⁻¹⁶ Ω m² in the ab plane and 14.3 along c, with a harmonic mean of 13.6.", "The remaining notes are on the crystal's structure and ground state.", "The crystal's relaxation began in space group Fmmm with 8 atoms in the primitive cell, and ended within 0.03 Å of the higher symmetry of space group I4/mmm."]}, "run_times": {"this_property": ["r²SCAN+rVV10 single point with band energies, 10 runs (8 atoms, 6×6×6 k-mesh): from 7 s (bands at 64 k-points) to 33 s (bands at 1,236 k-points) on 16 vCPUs (AMD EPYC), summing to 3.0 min.", "BoltzTraP2, band interpolation and Boltzmann transport, 5 runs (8 atoms, 7 bands): from 9 s (64 irreducible k-points) to 47 s (2,471 irreducible k-points) on 4 vCPUs (AMD EPYC), summing to 1.8 min.", "Together these used 56 vCPU-minutes."]}}